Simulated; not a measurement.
{"formula": "Cr3Co", "space_group": "Pm-3n", "property": "surface energy and work function", "of": {"face": "(1 0 0)", "terminations": ["Cr, with Cr2Co at 1.14 Å beneath it as cut", "Cr2Co, with Cr at 1.13 Å beneath it as cut"]}, "method": {"name": "r²SCAN on a slab", "program": "dft", "known_error": "In our r²SCAN tests on four faces of Fe and Ni, work functions were 0.25 to 1.0 eV too low, and Fe's mean surface energy matched measurement; other magnets' are untested."}, "notes": ["The surface stress is rough: in our test on one face of a metal, it went from 0.8 to 1.9 N/m with the mesh and the thickness.", "The moments are sizes, for each element's outermost atoms, however deep those lie. Each is within a sphere whose radius is about 0.4 of its atom's shortest bond, so a change in that bond at the face changes the value by that alone.", "The cut breaks 43.6 Cr–Cr (2.27 to 2.82 Å) and 29.0 Cr–Co (2.53 to 2.56 Å) bonds per nm², for the two new faces together.", "The slab's two sides differ, so its energy and stress are their means, and any pair of numbers is in the order of the terminations.", "The slab is bare and stoichiometric. A learned potential (PET-OMat) chose its cut and starting positions, from which r²SCAN relaxed it, with its middle held. A reconstruction may have been missed, and no other thickness was tried.", "The remaining notes are on the crystal's structure and ground state.", "r²SCAN puts the magnetic metals Cr, Fe and Co too low in energy beside many of their compounds, so one that has been made can seem unstable, most of all where that element is among its competing phases.", "r²SCAN can give a metal moments that are too large, or that the real one lacks, and can choose the wrong order."], "caution": "Some of these results are doubtful; see the notes after them.", "values": {"mean_surface_energy_J_per_m2": 2.6, "work_function_eV": [3.8, 4.7], "mean_tensile_surface_stress_averaged_over_directions_N_per_m": -1.3, "outer_atoms_move_out_from_slab_middle_A": [{"Cr": 0.16}, {"Co": -0.05, "Cr": {"least": -0.1, "greatest": 0.03}}], "moment_within_spheres_of_topmost_atoms_μB": [{"Cr": 3.25, "Co": 1.69}, {"Cr": 2.59, "Co": 1.58}], "their_moment_within_spheres_in_the_crystal_μB": [{"Cr": 1.75, "Co": 1.0}, {"Cr": 1.77, "Co": 1.0}]}, "structure": {"cell": {"a": 4.545}, "sites": [["Cr", "6c", 0.25, 0, 0.5], ["Co", "2a", 0, 0, 0]], "relaxed_in": "r²SCAN", "starting_structure": "a calculated one from the Alexandria database", "slab": {"atoms": 48, "thickness_A": 13.6, "surface_cell": {"a": 6.41, "b": 6.45, "gamma": 90.0}}}, "ground_state": {"method": "r²SCAN", "program": "dft", "energy_above_hull_meV_per_atom": 252, "magnetic_order": "ferrimagnetic", "kind_of_order_is_decided_in_this_method": false}, "notes_on_the_results": {"notes": ["The slab was started in the crystal's magnetic order, and no other was tried, but the spins of some Co atoms near a face turned over.", "Another cut of this face, which the learned potential puts about as low or lower, wasn't calculated to the end or failed a check.", "The remaining notes are on the crystal's structure and ground state.", "The magnetic order is undecided, since the lowest states are too close to rank with confidence.", "In its magnetic order, a distortion strains the crystal by up to 0.6% and shifts atoms by up to 0.02 Å, which is averaged out in the structure that is given."]}, "run_times": {"this_property": ["The learned potential PET-OMat, first guess at the structure, which DFT may not use (16 atoms): 9 s on 4 vCPUs (AMD EPYC).", "The learned potential PET-OMat, screening and relaxations of candidate slabs, 4 runs (at most 96 atoms): from 50 s (1 face) to 4.5 min (5 faces) on 16 vCPUs (AMD EPYC), summing to 10 min.", "r²SCAN relaxation in a fixed cell, with its SCF unconverged, 2 runs (spin-polarised, cell with vacuum): 54 min (48 atoms, 36 k-points) and 93 min (64 atoms, 24 k-points) on 16 vCPUs (AMD EPYC).", "r²SCAN relaxation in a fixed cell, 2 runs (spin-polarised, cell with vacuum): 3.0 h (48 atoms, 36 k-points, 7 steps) and 3.5 h (64 atoms, 24 k-points, 6 steps) on 32 vCPUs (AMD EPYC).", "r²SCAN relaxation in a fixed cell, 5 runs (spin-polarised, cell with vacuum): from 35 min (32 atoms, 36 k-points, 7 steps) to 4.1 h (64 atoms, 24 k-points, 8 steps) on 16 vCPUs, summing to 12 h.", "r²SCAN single point, 5 runs (spin-polarised, cell with vacuum): from 32 min to 68 min (both of those: 64 atoms, 54 k-points) on 32 vCPUs, summing to 4.3 h.", "r²SCAN single point, 6 runs (spin-polarised): from 8.6 min (16 atoms, 1,053 k-points) to 3.6 h (64 atoms, 45 k-points, cell with vacuum) on 16 vCPUs (AMD EPYC), summing to 7.2 h.", "r²SCAN relaxation in a fixed cell, unfinished (96 atoms, 18 k-points, spin-polarised, cell with vacuum): 5.1 h on 16 vCPUs (AMD EPYC).", "r²SCAN single point, with its SCF unconverged, 2 runs (spin-polarised, cell with vacuum): 60 min (32 atoms, 81 k-points) and 97 min (64 atoms, 45 k-points) on 16 vCPUs (AMD EPYC).", "r²SCAN single point, out of memory (64 atoms, 45 k-points, spin-polarised, cell with vacuum): 9 s on 32 vCPUs (Intel Xeon).", "Together these used 816 vCPU-hours.", "These runs were for 8 cuts of its faces together."]}}